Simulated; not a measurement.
{"conductor": "Cu (fcc)", "boundary": "Σ11 (113)[1-10] symmetric tilt boundary", "disorientation_deg": 50.5, "guest": "C", "series": ["The resistance that guests add to the Σ11 (113)[1-10] symmetric tilt boundary of Cu (fcc)", "The resistance that C adds to conductors' grain boundaries"], "method": "Landauer transmission at zero bias between two semi-infinite perfect crystals, from plane-wave PAW DFT in our DFT code, in r²SCAN, PBEsol and LAK (the meta-GGA of Lebeda, Aschebrock and Kümmel), all on one structure. The junction's potential comes from a slab of 91 atoms, with about 15 Å or more of each crystal, k-points that span 38 Å or more, a Gaussian smearing of 0.1 eV and no search for lower electronic states. The program then solved that slab again with Fermi–Dirac occupations at 300 K, on k-points that it chose for an error of 1% in the resistance (528 inequivalent ones in r²SCAN, where the table of runs counts the first run's). Each crystal's potential comes from a bulk run of its own. The plane waves fade out smoothly around 450 eV in r²SCAN, 390 eV in PBEsol and 570 eV in LAK. The conductance per area, G, is averaged over the electrons' energies at 300 K, with the atoms at rest, and is summed over 827 inequivalent k-points in r²SCAN, which the program refined. With G₁ and G₂ the perfect crystals' ballistic conductances, the specific resistance is 1/G − (1/G₁ + 1/G₂)/2, a formula that takes the arriving electrons' directions to be randomised. 1 fΩ m² is 10⁻¹⁵ Ω m². Those sizes and methods are of the cell with 4.72 guests per nm². The clean boundary has the same cutoffs, in its own repeat.", "structure_found_by": "The clean boundary is flat, ordered and at 0 K. 2,376 trials on interatomic potentials, ranked by the learned potential PET-MAD, proposed its forms. r²SCAN relaxed the best in a periodic bicrystal, whose boundaries are about 12 Å apart, and this is the lowest that ended soundly, or the simplest that ties with it. It was then set between two perfect crystals at r²SCAN's lattice, which were held at the offset of that bicrystal's grains, and r²SCAN relaxed the 18 Å between them again, in a slab with about 7 Å or more of each. At 1.18 guests per nm², a learned potential proposed the guest's sites, r²SCAN relaxed 6 of them, and the lowest sound one was taken. Each denser cell starts from that site in a smaller repeat, with no new search, so it needn't be the lowest form at its coverage, and whether it would form wasn't calculated. Every cell was relaxed as a bicrystal with guests at one of its two boundaries, whose grains could part and slide, and then between perfect crystals as the clean one was. The guests are an ordered array, and not a random one. The dilute guest had no moment over 0.1 μB, so no cell has spin.", "tests": "On 15 ordered grain boundaries in 11 conductors, 25 Å of each crystal in the slab changed the resistance by at most 0.5%. Relaxing a region about 10 Å thicker around each of those boundaries changed its resistance by at most 2%. As a second code, SIESTA with TBtrans repeated 200 of our smaller ordered boundaries in PBEsol, on the same structures and by the same formula. Of those, 95 had a guest, and 183 were drawn at random. It gave no result on 2 more. Our DFT code's whole resistance differed from SIESTA's by a median 1.3%, and by at most 20%. In seven null tests, in which the guest was the host's own atom in a shaken supercell, the resistance came within 1.5% of the clean boundary's, and our margin for a real change is twice that. Without the refined run, what the guests add in the main method moved by a median 0.2% of the clean boundary's resistance, and by at most 3%, in 51 cells of 19 cases. A null test at copper's coherent twin was then 3.6% off, so without that run the margin is 7% at a boundary that reflects under a tenth.", "lab_check": "We found no usable measurement of what a known amount of an impurity adds to a boundary's resistance. On elemental metals' clean boundaries this method missed its lab check, as in earlier studies, since real polycrystals resisted up to several times as much.", "the_dilute_site": {"about": "In r²SCAN, PBEsol and RPBE, on r²SCAN's structures, scaled to each method's lattice, at a fixed length and at 0 K. A negative energy favours the boundary over the guest's lowest site in the bulk. In 20 tests, twice the area moved such an energy by about 0.04 eV on average (3 to 6% of the mean size), and by 0.2 eV at most. The lab check above isn't of these energies.", "sort": "an added atom", "distance_from_the_boundary's_plane_A": 0.0, "segregation_energy_eV": {"r²SCAN": -0.76, "PBEsol": -0.79, "RPBE": -0.54}}, "by_coverage": [{"guests_per_nm2": 1.18, "guests'_spacing_along_their_rows_and_between_those_A": [9.8, 8.7], "doubts": ["Some of these results are doubtful; see the notes after them."], "results": {"r²SCAN": {"specific_resistance_fOhm_m2": 0.21, "conductance_per_fOhm_m2": 0.9165, "perfect_crystal's_ballistic_conductance_per_fOhm_m2": 1.13, "percent_of_channels_reflected": 19.2, "program's_estimate_of_the_k_sum's_error_in_the_conductance_percent": 0.7}, "PBEsol": {"specific_resistance_fOhm_m2": 0.207, "conductance_per_fOhm_m2": 0.9201, "perfect_crystal's_ballistic_conductance_per_fOhm_m2": 1.14, "percent_of_channels_reflected": 19.1, "program's_estimate_of_the_k_sum's_error_in_the_conductance_percent": 0.6}, "LAK": {"specific_resistance_fOhm_m2": 0.215, "conductance_per_fOhm_m2": 0.9103, "perfect_crystal's_ballistic_conductance_per_fOhm_m2": 1.13, "percent_of_channels_reflected": 19.6, "program's_estimate_of_the_k_sum's_error_in_the_conductance_percent": 0.6}}, "clean_boundary's_specific_resistance_fOhm_m2": {"r²SCAN": 0.065, "PBEsol": 0.065, "LAK": 0.067}, "added_resistance_fOhm_m2": {"r²SCAN": 0.145, "PBEsol": 0.142, "LAK": 0.148}, "added_as_percent_of_the_clean": {"r²SCAN": 223, "PBEsol": 219, "LAK": 221}, "agreement": "All 3 methods with a value have it raise the resistance, by 219% to 223%.", "in_r²SCAN": {"guest's_neighbours_within_1.25_times_its_shortest_bonds_A": {"Cu": [1.98, 1.98, 1.99, 1.99, 1.99, 1.99, 2.46, 2.46]}, "widening_over_the_clean_boundary_A": 0.05, "grains'_slide_from_the_start_A": 0.01, "largest_change_in_a_distance_under_3.5_A_from_the_start_A": 0.02, "guest's_Bader_charge_e": -1.03}, "notes_on_the_results": {"doubts": ["In LAK this cell or the clean one lacks the second, refined self-consistent run, so their difference is less sure."]}}, {"guests_per_nm2": 3.14, "guests'_spacing_along_their_rows_and_between_those_A": [5.7, 5.6], "results": {"r²SCAN": {"specific_resistance_fOhm_m2": 0.445, "conductance_per_fOhm_m2": 0.7529, "perfect_crystal's_ballistic_conductance_per_fOhm_m2": 1.13, "percent_of_channels_reflected": 33.5, "program's_estimate_of_the_k_sum's_error_in_the_conductance_percent": 0.5}, "PBEsol": {"specific_resistance_fOhm_m2": 0.438, "conductance_per_fOhm_m2": 0.758, "perfect_crystal's_ballistic_conductance_per_fOhm_m2": 1.13, "percent_of_channels_reflected": 33.2, "program's_estimate_of_the_k_sum's_error_in_the_conductance_percent": 0.7}, "LAK": {"specific_resistance_fOhm_m2": 0.463, "conductance_per_fOhm_m2": 0.7424, "perfect_crystal's_ballistic_conductance_per_fOhm_m2": 1.13, "percent_of_channels_reflected": 34.3, "program's_estimate_of_the_k_sum's_error_in_the_conductance_percent": 0.5}}, "clean_boundary's_specific_resistance_fOhm_m2": {"r²SCAN": 0.065, "PBEsol": 0.065, "LAK": 0.067}, "added_resistance_fOhm_m2": {"r²SCAN": 0.38, "PBEsol": 0.373, "LAK": 0.396}, "added_as_percent_of_the_clean": {"r²SCAN": 585, "PBEsol": 573, "LAK": 590}, "agreement": "All 3 methods with a value have it raise the resistance, by 573% to 590%.", "in_r²SCAN": {"guest's_neighbours_within_1.25_times_its_shortest_bonds_A": {"Cu": [1.97, 1.97, 1.99, 1.99, 1.99, 1.99]}, "widening_over_the_clean_boundary_A": 0.08, "grains'_slide_from_the_start_A": 0.0, "largest_change_in_a_distance_under_3.5_A_from_the_start_A": 0.16, "guest's_Bader_charge_e": -1.02}}, {"guests_per_nm2": 4.72, "guests'_spacing_along_their_rows_and_between_those_A": [4.4, 4.8], "results": {"r²SCAN": {"specific_resistance_fOhm_m2": 0.53, "conductance_per_fOhm_m2": 0.7079, "perfect_crystal's_ballistic_conductance_per_fOhm_m2": 1.13, "percent_of_channels_reflected": 37.5, "program's_estimate_of_the_k_sum's_error_in_the_conductance_percent": 0.4}, "PBEsol": {"specific_resistance_fOhm_m2": 0.516, "conductance_per_fOhm_m2": 0.7158, "perfect_crystal's_ballistic_conductance_per_fOhm_m2": 1.14, "percent_of_channels_reflected": 37.0, "program's_estimate_of_the_k_sum's_error_in_the_conductance_percent": 0.4}, "LAK": {"specific_resistance_fOhm_m2": 0.552, "conductance_per_fOhm_m2": 0.6962, "perfect_crystal's_ballistic_conductance_per_fOhm_m2": 1.13, "percent_of_channels_reflected": 38.4, "program's_estimate_of_the_k_sum's_error_in_the_conductance_percent": 0.4}}, "clean_boundary's_specific_resistance_fOhm_m2": {"r²SCAN": 0.065, "PBEsol": 0.065, "LAK": 0.067}, "added_resistance_fOhm_m2": {"r²SCAN": 0.465, "PBEsol": 0.452, "LAK": 0.485}, "added_as_percent_of_the_clean": {"r²SCAN": 716, "PBEsol": 694, "LAK": 724}, "agreement": "All 3 methods with a value have it raise the resistance, by 694% to 724%.", "in_r²SCAN": {"guest's_neighbours_within_1.25_times_its_shortest_bonds_A": {"Cu": [1.97, 1.97, 1.99, 1.99, 1.99, 1.99]}, "widening_over_the_clean_boundary_A": 0.14, "grains'_slide_from_the_start_A": 0.01, "largest_change_in_a_distance_under_3.5_A_from_the_start_A": 0.17, "guest's_Bader_charge_e": -1.02}}], "the_boundary": {"about": "In r²SCAN, for the clean boundary in the periodic bicrystal. A bond joins atoms within 3.05 Å. An atom is disturbed if its neighbours lie, as a root mean square, over a tenth of the shortest bond from their places in either grain.", "lattice_constants_A": [3.576, 3.576, 3.576], "energy_J_m2": 0.348, "excess_volume_A3_per_A2": 0.14, "repeat's_area_A2": 10.6, "the_boundary's_plane_is": "a mirror", "disturbed_atoms_per_nm2": 28.3, "net_bonds_missing_per_nm2": 9.4, "shortest_distances_A": {"bicrystal": {"Cu–Cu": 2.39}, "bulk": {"Cu–Cu": 2.53}}}, "structure_at_4.72_guests_per_nm2": {"guest's_place_among_the_atoms_between_counted_from_0": 16, "repeat_in_the_plane_A": [[5.0567, 0.0, 0.0], [-1.2642, 4.1928, 0.0]], "lower_crystal": {"fills_the_heights_below_A": 2.768, "vectors_A": [[-2.5284, 0.0, 0.0], [1.2642, -4.1928, 0.0], [1.2642, -1.9058, 1.0781]], "atoms_A": [["Cu", 4.428, 0.954, 5.463]]}, "atoms_between_A": [["Cu", 3.163, 0.573, 3.304], ["Cu", 0.635, 0.572, 3.303], ["Cu", 3.163, 2.86, 4.384], ["Cu", 0.635, 2.859, 4.383], ["Cu", 4.428, 0.954, 5.463], ["Cu", 1.898, 0.954, 5.459], ["Cu", 1.899, 3.239, 6.533], ["Cu", -0.63, 3.24, 6.536], ["Cu", 3.161, 1.338, 7.621], ["Cu", 0.636, 1.337, 7.63], ["Cu", 0.639, 3.62, 8.677], ["Cu", 3.158, 3.62, 8.694], ["Cu", 4.426, 1.735, 9.786], ["Cu", 1.9, 1.718, 9.807], ["Cu", 1.928, 3.986, 10.826], ["Cu", -0.657, 3.979, 10.833], ["C", 1.898, 0.631, 12.085], ["Cu", 0.612, 2.12, 12.086], ["Cu", 3.199, 2.107, 12.086], ["Cu", -0.657, 3.98, 13.338], ["Cu", 1.928, 3.987, 13.345], ["Cu", 1.9, 1.72, 14.364], ["Cu", 4.426, 1.736, 14.385], ["Cu", 3.158, 3.622, 15.477], ["Cu", 0.639, 3.622, 15.494], ["Cu", 0.637, 1.339, 16.542], ["Cu", 3.162, 1.34, 16.55], ["Cu", -0.629, 3.242, 17.635], ["Cu", 1.9, 3.241, 17.638], ["Cu", 1.899, 0.956, 18.712], ["Cu", 4.429, 0.956, 18.708], ["Cu", 0.636, 2.861, 19.788], ["Cu", 3.164, 2.862, 19.787], ["Cu", 0.636, 0.574, 20.868], ["Cu", 3.165, 0.575, 20.868]], "upper_crystal": {"fills_the_heights_above_A": 21.403, "vectors_A": [[2.5284, 0.0, 0.0], [-1.2642, 4.1928, 0.0], [-1.2642, 1.9058, 1.0781]], "atoms_A": [["Cu", 1.9, 3.243, 17.63]]}}, "run_times": ["r²SCAN relaxation between two leads, in our DFT code (29 atoms): 22 s on 16 vCPUs (AMD EPYC).", "r²SCAN relaxation of a bicrystal and its third vector, in our DFT code, 2 runs (176 to 177 atoms): 11 to 15 s each on one H200.", "r²SCAN relaxation between two leads, in our DFT code, 3 runs (59 to 233 atoms): 13 to 24 s each on one H200.", "r²SCAN transmission in our DFT code, 4 runs (45 to 361 atoms): 100 to 5,735 s each on one H200.", "PBEsol transmission in our DFT code, 4 runs (45 to 361 atoms): 73 to 4,293 s each on one H200.", "transmission in our DFT code, with no result as it passed its time limit: 7,204 s on one H200.", "LAK transmission in our DFT code, in which at least one calculation stopped for want of memory: 537 s on 32 vCPUs (AMD EPYC).", "LAK transmission in our DFT code, 4 runs (45 to 361 atoms): 103 to 2,544 s each on one H200.", "r²SCAN relaxation of a bicrystal and its third vector, in our DFT code, 4 runs (44 to 67 atoms): 45 to 160 s each on 16 vCPUs (AMD EPYC, Intel Xeon)."]}